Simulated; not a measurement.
{"formula": "Sc4GeSe3", "space_group": "Cmmm", "property": "electric field gradients and quadrupole couplings", "method": {"name": "r²SCAN", "program": "dft", "known_error": "In our tests on 74 crystals, 83 quadrupole couplings of various elements lay typically 10% from the measured ones, and within 25% four times in five, though small ones can be far off."}, "notes": ["The gradients are for atoms at rest. Vzz is the tensor's principal value of largest size. A coupling is the size of eQVzz/h, for the isotope's tabulated quadrupole moment Q (Stone, IAEA, INDC(NDS)-0833, 2021). A site's number counts its element's sites in the structure's order."], "caution": "Some of these results are doubtful; see the notes after them.", "values": {"sites": {"Sc1": {"Vzz_1e21_V_per_m2": 1.82, "asymmetry": 0.18, "Vzz_axis": "along b (towards a neighbouring Se)", "isotope": "45Sc", "quadrupole_coupling_size_MHz": 9.68, "highest_NQR_line_MHz": 2.07}, "Sc2": {"Vzz_1e21_V_per_m2": -1.72, "asymmetry": 0.03, "Vzz_axis": "along b (along its bonds to Ge and Se)", "isotope": "45Sc", "quadrupole_coupling_size_MHz": 9.17, "highest_NQR_line_MHz": 1.96}, "Ge": {"Vzz_1e21_V_per_m2": -0.48, "asymmetry": 0.11, "isotope": "73Ge", "quadrupole_coupling_size_MHz": 2.27, "highest_NQR_line_MHz": 0.378}, "Se1": {"Vzz_1e21_V_per_m2": 1.33, "asymmetry": 0.36}, "Se2": {"Vzz_1e21_V_per_m2": -0.96, "asymmetry": 0.32}}}, "structure": {"cell": {"a": 7.773, "b": 10.978, "c": 3.868}, "sites": [["Sc", "4g", 0.2623, 0, 0], ["Sc", "4j", 0, 0.2583, 0.5], ["Ge", "2c", 0.5, 0, 0.5], ["Se", "2d", 0, 0, 0.5], ["Se", "4e", 0.25, 0.25, 0]], "relaxed_in": "r²SCAN", "starting_structure": "a calculated one from the Alexandria database"}, "ground_state": {"method": "r²SCAN", "program": "dft", "energy_above_hull_meV_per_atom": 1, "magnetic_order": "none"}, "notes_on_the_results": {"notes": ["At Ge, Se1 and Se2, a coarser mesh of k-points may change the gradient by up to a quarter, or by 0.04 × 10²¹ V/m² where it is small."]}, "run_times": {"this_property": ["r²SCAN single point with electric field gradients, 2 runs (8 atoms): 12 s (1,056 k-points) and 17 s (2,448 k-points) on 16 vCPUs (AMD EPYC)."]}}